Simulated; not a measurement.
{"formula": "C40H26Br2", "space_group": "C2", "property": "electric field gradients and quadrupole couplings", "method": {"name": "r²SCAN+rVV10", "program": "dft", "known_error": "In our tests on 74 crystals, 83 quadrupole couplings of various elements lay typically 10% from the measured ones, and within 25% four times in five, though small ones can be far off."}, "notes": ["The gradients are for atoms at rest. Vzz is the tensor's principal value of largest size. A coupling is the size of eQVzz/h, for the isotope's tabulated quadrupole moment Q (Stone, IAEA, INDC(NDS)-0833, 2021). A site's number counts its element's sites in the structure's order.", "Our tests had no ²H. Where water or a CH₃, NH₃ or NH₄ group turns, a measured coupling is an average, and can be far smaller.", "The remaining notes are on the crystal's structure and ground state.", "In a crystal of molecules, the gap in r²SCAN+rVV10 was typically 35 to 45% narrower than by G₀W₀ in our tests."], "values": {"sites": {"C1": {"Vzz_1e21_V_per_m2": 2.71, "asymmetry": 0.2}, "C2": {"Vzz_1e21_V_per_m2": 1.94, "asymmetry": 0.55}, "C3": {"Vzz_1e21_V_per_m2": 2.89, "asymmetry": 0.2}, "C4": {"Vzz_1e21_V_per_m2": 2.58, "asymmetry": 0.45}, "C5": {"Vzz_1e21_V_per_m2": 2.84, "asymmetry": 0.18}, "C6": {"Vzz_1e21_V_per_m2": 2.78, "asymmetry": 0.16}, "C7": {"Vzz_1e21_V_per_m2": 2.45, "asymmetry": 0.39}, "C8": {"Vzz_1e21_V_per_m2": 2.48, "asymmetry": 0.18}, "C9": {"Vzz_1e21_V_per_m2": 3.01, "asymmetry": 0.12}, "C10": {"Vzz_1e21_V_per_m2": 2.81, "asymmetry": 0.13}, "C11": {"Vzz_1e21_V_per_m2": 2.68, "asymmetry": 0.52}, "C12": {"Vzz_1e21_V_per_m2": 0.64, "asymmetry": 0.63}, "C13": {"Vzz_1e21_V_per_m2": 2.78, "asymmetry": 0.06}, "C14": {"Vzz_1e21_V_per_m2": 2.59, "asymmetry": 0.42}, "C15": {"Vzz_1e21_V_per_m2": 2.78, "asymmetry": 0.44}, "C16": {"Vzz_1e21_V_per_m2": 2.6, "asymmetry": 0.31}, "C17": {"Vzz_1e21_V_per_m2": 2.5, "asymmetry": 0.26}, "C18": {"Vzz_1e21_V_per_m2": 2.43, "asymmetry": 0.24}, "C19": {"Vzz_1e21_V_per_m2": -3.36, "asymmetry": 0.7}, "C20": {"Vzz_1e21_V_per_m2": 2.65, "asymmetry": 0.04}, "H1": {"Vzz_1e21_V_per_m2": 2.93, "asymmetry": 0.07, "isotope": "2H", "quadrupole_coupling_size_MHz": 0.202, "highest_NQR_line_MHz": 0.155}, "H2": {"Vzz_1e21_V_per_m2": 2.91, "asymmetry": 0.06, "isotope": "2H", "quadrupole_coupling_size_MHz": 0.201, "highest_NQR_line_MHz": 0.154}, "H3": {"Vzz_1e21_V_per_m2": 2.93, "asymmetry": 0.07, "isotope": "2H", "quadrupole_coupling_size_MHz": 0.203, "highest_NQR_line_MHz": 0.155}, "H4": {"Vzz_1e21_V_per_m2": 2.88, "asymmetry": 0.07, "isotope": "2H", "quadrupole_coupling_size_MHz": 0.199, "highest_NQR_line_MHz": 0.153}, "H5": {"Vzz_1e21_V_per_m2": 2.88, "asymmetry": 0.06, "isotope": "2H", "quadrupole_coupling_size_MHz": 0.199, "highest_NQR_line_MHz": 0.152}, "H6": {"Vzz_1e21_V_per_m2": 2.74, "asymmetry": 0.02, "isotope": "2H", "quadrupole_coupling_size_MHz": 0.189, "highest_NQR_line_MHz": 0.143}, "H7": {"Vzz_1e21_V_per_m2": 2.9, "asymmetry": 0.06, "isotope": "2H", "quadrupole_coupling_size_MHz": 0.201, "highest_NQR_line_MHz": 0.153}, "H8": {"Vzz_1e21_V_per_m2": 2.88, "asymmetry": 0.07, "isotope": "2H", "quadrupole_coupling_size_MHz": 0.199, "highest_NQR_line_MHz": 0.153}, "H9": {"Vzz_1e21_V_per_m2": 2.74, "asymmetry": 0.01, "isotope": "2H", "quadrupole_coupling_size_MHz": 0.189, "highest_NQR_line_MHz": 0.142}, "H10": {"Vzz_1e21_V_per_m2": 2.85, "asymmetry": 0.06, "isotope": "2H", "quadrupole_coupling_size_MHz": 0.197, "highest_NQR_line_MHz": 0.151}, "H11": {"Vzz_1e21_V_per_m2": 2.85, "asymmetry": 0.07, "isotope": "2H", "quadrupole_coupling_size_MHz": 0.197, "highest_NQR_line_MHz": 0.151}, "H12": {"Vzz_1e21_V_per_m2": 2.83, "asymmetry": 0.07, "isotope": "2H", "quadrupole_coupling_size_MHz": 0.195, "highest_NQR_line_MHz": 0.15}, "H13": {"Vzz_1e21_V_per_m2": 2.86, "asymmetry": 0.06, "isotope": "2H", "quadrupole_coupling_size_MHz": 0.198, "highest_NQR_line_MHz": 0.151}, "Br": {"Vzz_1e21_V_per_m2": 73.6, "asymmetry": 0.09, "Vzz_axis": "towards a neighbouring C", "isotope": "79Br", "quadrupole_coupling_size_MHz": 549, "highest_NQR_line_MHz": 275}}}, "structure": {"cell": {"a": 25.576, "b": 5.44, "c": 10.976, "beta": 110.98}, "sites": [["C", "4c", 0.021, -0.0004, 0.2383], ["C", "4c", 0.0268, 0.7795, 0.0429], ["C", "4c", 0.0351, 0.0241, 0.3721], ["C", "4c", 0.0408, 0.8018, 0.1859], ["C", "4c", 0.0692, 0.8495, 0.4564], ["C", "4c", 0.0758, 0.6303, 0.2714], ["C", "4c", 0.075, 0.7822, 0.9982], ["C", "4c", 0.08, 0.6132, 0.9066], ["C", "4c", 0.0894, 0.6526, 0.4053], ["C", "4c", 0.1151, 0.9693, 0.044], ["C", "4c", 0.123, 0.6391, 0.859], ["C", "4c", 0.1376, 0.4827, 0.7625], ["C", "4c", 0.1574, 1, 0.9943], ["C", "4c", 0.1608, 0.8364, 0.9], ["C", "4c", 0.188, 0.6126, 0.7528], ["C", "4c", 0.2001, 0.8242, 0.8317], ["C", "4c", 0.2212, 0.5486, 0.6821], ["C", "4c", 0.2235, 0.4202, 0.2389], ["C", "4c", 0.2346, 0.2035, 0.311], ["C", "4c", 0.2437, 0.9802, 0.8343], ["H", "4c", 0.0056, 0.1348, 0.8276], ["H", "4c", 0.0199, 0.1813, 0.4104], ["H", "4c", 0.0497, 0.4661, 0.8728], ["H", "4c", 0.0801, 0.8686, 0.5611], ["H", "4c", 0.092, 0.4763, 0.2329], ["H", "4c", 0.1032, 0.4731, 0.6679], ["H", "4c", 0.1166, 0.5167, 0.4693], ["H", "4c", 0.1116, 0.0962, 0.1169], ["H", "4c", 0.1468, 0.2924, 0.7958], ["H", "4c", 0.187, 0.1498, 0.0284], ["H", "4c", 0.1893, 0.5392, 0.238], ["H", "4c", 0.2138, 0.3827, 0.6239], ["H", "4c", 0.2471, 0.6462, 0.1071], ["Br", "4c", 0.1863, 0.1026, 0.3991]], "relaxed_in": "r²SCAN+rVV10", "starting_structure": "a measured one from the Crystallography Open Database"}, "ground_state": {"method": "r²SCAN+rVV10", "program": "dft", "energy_above_hull_meV_per_atom": 168, "magnetic_order": "none"}, "notes_on_the_results": {"notes": ["Among the atoms of Br, Vzz lies along 2 different directions.", "By Löwdin's projections, Br's p orbital along the axis of Vzz holds 1.20 electrons, and the two across it 1.94 each on average. These counts move charge from anions to cations, so they compare only between sites with like neighbours, and to about 0.03 electron. In our tests such counts followed large changes of a gradient, but not always those of about 10%."]}, "run_times": {"this_property": ["r²SCAN+rVV10 single point with electric field gradients (68 atoms, 60 k-points): 34 s on 16 vCPUs (AMD EPYC).", "r²SCAN+rVV10 single point (68 atoms, 60 k-points): 73 s on 16 vCPUs (AMD EPYC).", "Together these used 29 vCPU-minutes."]}}